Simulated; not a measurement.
{"formula": "In6S7", "space_group": "P2_1/m", "property": "the gap and the moments in a hybrid functional", "method": {"name": "a hybrid functional, starting from the crystal as relaxed in r²SCAN", "program": "dft", "settings": {"hybrid": "r2SCAN0"}, "run_in": "r²SCAN0", "as_run": ["The DFT code calculated the crystal as relaxed in r²SCAN, with no atom moved, in r²SCAN0, which has 25% exact exchange at every range, with the rest of exchange and correlation from r²SCAN."], "in_general": "Bands and any moments are made self-consistent in the hybrid from the ground state's magnetic order, with atoms held and without spin–orbit coupling. The less a crystal screens, the more exact exchange it needs. In our tests against 125 nonmagnetic solids' measured gaps, HSE06 was mostly nearer where PBE0 gave under 5 eV, which averaged 0.5 too wide. PBE0 was nearer above. Beyond 6.5 eV both fell short. The DFT code gives the levels and the moments, and our own scripts find the band edges among them."}, "notes": ["The DFT code calculated the crystal as relaxed in r²SCAN, with no atom moved, in r²SCAN0, which has 25% exact exchange at every range, with the rest of exchange and correlation from r²SCAN."], "values": {"band_gap_by_r²SCAN0_in_eV": 1.57}, "structure": {"cell": {"a": 9.168, "b": 3.906, "c": 17.39, "beta": 101.98}, "sites": [["In", "2e", 0.0239, 0.25, 0.1035], ["In", "2e", 0.0711, 0.25, 0.6238], ["In", "2e", 0.327, 0.25, 0.9689], ["In", "2e", 0.4719, 0.25, 0.7768], ["In", "2e", 0.6442, 0.25, 0.4531], ["In", "2e", 0.8172, 0.25, 0.6875], ["S", "2e", 0.1163, 0.25, 0.8485], ["S", "2e", 0.1671, 0.25, 0.4971], ["S", "2e", 0.2381, 0.25, 0.2286], ["S", "2e", 0.537, 0.25, 0.0894], ["S", "2e", 0.5583, 0.25, 0.5898], ["S", "2e", 0.7511, 0.25, 0.324], ["S", "2e", 0.8313, 0.25, 0.9675]], "relaxed_in": "r²SCAN", "starting_structure": "a measured one from the Crystallography Open Database"}, "notes_on_the_results": {"notes": ["Band gap (r²SCAN0): 1.57 eV, direct, at the zone-boundary point k = (0, 0, 0.5). r²SCAN's own gap is 0.46 eV, and direct. Here k is in the reciprocal axes of the conventional cell."]}, "run_times": {"this_calculation": ["r²SCAN0 single point (26 atoms, 30 k-points): 67 s on 32 vCPUs (AMD EPYC).", "r²SCAN0 single point with band energies (26 atoms, 30 k-points, bands at 4 k-points): 46 s on 32 vCPUs (AMD EPYC).", "Together these used 60 vCPU-minutes."]}}